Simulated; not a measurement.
{"series": "Core levels after adsorption of CCTBA on the close-packed faces of bare metals", "what_changes": "the metal", "about": "These values are gathered from the members' own records, and the series may have further members that aren't given here. A pair of members is compared in the methods that have both. The methods disagree on it if two put it in opposite orders, each by more than any stated margin, and it's otherwise too close to tell if one is within that margin. Signs are counted likewise. A percentage is null where the mean size is within the margin. Agreement between methods doesn't show that they're right.", "quantities": [{"quantity": "Co 2p3/2 binding energy from the Fermi level, in eV", "methods_and_checks": ["Plane-wave PAW DFT in VASP 6.6.1, as the difference of total energies with and without a core hole, corrected on a surface for the hole's periodic images. Each functional takes the same structure, which r²SCAN+rVV10 in our DFT code relaxed, mostly from a learned potential's proposal. Each element's binding energies are tied to one measured line, so the functionals' agreement on their size shows little, and it's their changes between members that test them. The runs have a frozen core, and on our test molecules r²SCAN's 2p shifts of Al, Si, P and S were on average 6 to 7% larger than all-electron PySCF's, by up to 0.6 eV, and some metals' were off by as large a share or more. A small shift whose initial- and final-state parts nearly cancel can be off by a larger one. A member with unlike atoms of an element gives the sort that its note names. Unless the quantity names an element, that atom can be of another element from one member to the next, as the one that binds comes first. Outside metals each face has its own zero, its vacuum level, so a change of binding energy between faces includes that of their potentials, and spectra wouldn't show it as it stands. Members can differ in their site and coverage, and their own records have the known errors."], "members": [{"member": "bare Cu(111)", "note": "2p3/2 of Co in CCTBA, bonded to 4 C, and to 3 Cu of the surface; its own record has a doubt; its sort is unchecked against measurements", "r²SCAN": 779.38, "RPBE": 779.42, "PBEsol": 779.42}, {"member": "bare Mo(110)", "note": "2p3/2 of Co in CCTBA, bonded to 5 C, and to Mo of the surface; its own record has a doubt; its sort is unchecked against measurements", "r²SCAN": 779.27, "RPBE": 779.3, "PBEsol": 779.32}, {"member": "bare Ru(0001)", "note": "2p3/2 of Co in CCTBA, bonded to 4 C and Co, and to 2 Ru of the surface; its own record has a doubt; its sort is unchecked against measurements", "r²SCAN": 779.2, "RPBE": 779.25, "PBEsol": 779.25}, {"member": "bare Rh(111)", "note": "2p3/2 of Co in CCTBA, bonded to 3 C and Co, and to Rh of the surface; its own record has a doubt; its sort is unchecked against measurements", "r²SCAN": 778.68, "RPBE": 778.73, "PBEsol": 778.75}, {"member": "bare Ir(111)", "note": "2p3/2 of Co in CCTBA, bonded to 4 C, and to Ir of the surface; its own record has a doubt; its sort is unchecked against measurements", "r²SCAN": 778.69, "RPBE": 778.76, "PBEsol": 778.78}], "agreement": {"margin": 0.1, "all methods": {"on_each_member's_sign": {"agree": 5, "disagree": 0}, "on_each_pair's_order": {"agree": 7, "disagree": 0, "too_close_to_tell": 3}}, "RPBE against r²SCAN": {"on_each_member's_sign": {"agree": 5, "disagree": 0}, "on_each_pair's_order": {"agree": 8, "disagree": 0, "too_close_to_tell": 2}, "mean_difference": 0.048, "mean_absolute_difference_as_percent_of_the_mean_size": 0.0, "mean_absolute_difference_in_changes_between_members_as_percent_of_their_mean_size": 4.5}, "PBEsol against r²SCAN": {"on_each_member's_sign": {"agree": 5, "disagree": 0}, "on_each_pair's_order": {"agree": 7, "disagree": 0, "too_close_to_tell": 3}, "mean_difference": 0.06, "mean_absolute_difference_as_percent_of_the_mean_size": 0.0, "mean_absolute_difference_in_changes_between_members_as_percent_of_their_mean_size": 6.1}}}, {"quantity": "shift from free CCTBA's Co bonded to 5 C and Co, in eV", "methods_and_checks": ["Plane-wave PAW DFT in VASP 6.6.1, as the difference of total energies with and without a core hole, corrected on a surface for the hole's periodic images. Each functional takes the same structure, which r²SCAN+rVV10 in our DFT code relaxed, mostly from a learned potential's proposal. Each element's binding energies are tied to one measured line, so the functionals' agreement on their size shows little, and it's their changes between members that test them. The runs have a frozen core, and on our test molecules r²SCAN's 2p shifts of Al, Si, P and S were on average 6 to 7% larger than all-electron PySCF's, by up to 0.6 eV, and some metals' were off by as large a share or more. A small shift whose initial- and final-state parts nearly cancel can be off by a larger one. A member with unlike atoms of an element gives the sort that its note names. Unless the quantity names an element, that atom can be of another element from one member to the next, as the one that binds comes first. Outside metals each face has its own zero, its vacuum level, so a change of binding energy between faces includes that of their potentials, and spectra wouldn't show it as it stands. Members can differ in their site and coverage, and their own records have the known errors."], "members": [{"member": "bare Cu(111)", "note": "2p3/2 of Co in CCTBA, bonded to 4 C, and to 3 Cu of the surface; counted from free CCTBA's Co bonded to 5 C and Co; its own record has a doubt; its sort is unchecked against measurements", "r²SCAN": -2.64, "RPBE": -2.71, "PBEsol": -2.52}, {"member": "bare Mo(110)", "note": "2p3/2 of Co in CCTBA, bonded to 5 C, and to Mo of the surface; counted from free CCTBA's Co bonded to 5 C and Co; its own record has a doubt; its sort is unchecked against measurements", "r²SCAN": -2.99, "RPBE": -3.01, "PBEsol": -2.83}, {"member": "bare Ru(0001)", "note": "2p3/2 of Co in CCTBA, bonded to 4 C and Co, and to 2 Ru of the surface; counted from free CCTBA's Co bonded to 5 C and Co; its own record has a doubt; its sort is unchecked against measurements", "r²SCAN": -2.62, "RPBE": -2.62, "PBEsol": -2.44}, {"member": "bare Rh(111)", "note": "2p3/2 of Co in CCTBA, bonded to 3 C and Co, and to Rh of the surface; counted from free CCTBA's Co bonded to 5 C and Co; its own record has a doubt; its sort is unchecked against measurements", "r²SCAN": -3.03, "RPBE": -3.01, "PBEsol": -2.8}, {"member": "bare Ir(111)", "note": "2p3/2 of Co in CCTBA, bonded to 4 C, and to Ir of the surface; counted from free CCTBA's Co bonded to 5 C and Co; its own record has a doubt; its sort is unchecked against measurements", "r²SCAN": -2.59, "RPBE": -2.6, "PBEsol": -2.41}], "agreement": {"margin": 0.1, "all methods": {"on_each_member's_sign": {"agree": 5, "disagree": 0}, "on_each_pair's_order": {"agree": 6, "disagree": 0, "too_close_to_tell": 4}}, "RPBE against r²SCAN": {"on_each_member's_sign": {"agree": 5, "disagree": 0}, "on_each_pair's_order": {"agree": 6, "disagree": 0, "too_close_to_tell": 4}, "mean_difference": -0.016, "mean_absolute_difference_as_percent_of_the_mean_size": 0.9, "mean_absolute_difference_in_changes_between_members_as_percent_of_their_mean_size": 16.0}, "PBEsol against r²SCAN": {"on_each_member's_sign": {"agree": 5, "disagree": 0}, "on_each_pair's_order": {"agree": 6, "disagree": 0, "too_close_to_tell": 4}, "mean_difference": 0.174, "mean_absolute_difference_as_percent_of_the_mean_size": 6.3, "mean_absolute_difference_in_changes_between_members_as_percent_of_their_mean_size": 19.2}}}, {"quantity": "C 1s binding energy from the Fermi level, in eV", "methods_and_checks": ["Plane-wave PAW DFT in VASP 6.6.1, as the difference of total energies with and without a core hole, corrected on a surface for the hole's periodic images. Each functional takes the same structure, which r²SCAN+rVV10 in our DFT code relaxed, mostly from a learned potential's proposal. Each element's binding energies are tied to one measured line, so the functionals' agreement on their size shows little, and it's their changes between members that test them. The runs have a frozen core, and on our test molecules r²SCAN's 2p shifts of Al, Si, P and S were on average 6 to 7% larger than all-electron PySCF's, by up to 0.6 eV, and some metals' were off by as large a share or more. A small shift whose initial- and final-state parts nearly cancel can be off by a larger one. A member with unlike atoms of an element gives the sort that its note names. Unless the quantity names an element, that atom can be of another element from one member to the next, as the one that binds comes first. Outside metals each face has its own zero, its vacuum level, so a change of binding energy between faces includes that of their potentials, and spectra wouldn't show it as it stands. Members can differ in their site and coverage, and their own records have the known errors."], "members": [{"member": "bare Cu(111)", "note": "1s of C in CCTBA, bonded to H, C and Co, and to 3 Cu of the surface; its own record has a doubt; its sort is unchecked against measurements", "r²SCAN": 283.34, "RPBE": 283.44, "PBEsol": 283.62}, {"member": "bare Mo(110)", "note": "1s of C in CCTBA, bonded to O and Co, and to 3 Mo of the surface; its own record has a doubt; its sort is unchecked against measurements", "r²SCAN": 284.62, "RPBE": 284.66, "PBEsol": 284.88}, {"member": "bare Ru(0001)", "note": "1s of C in CCTBA, bonded to O and Co, and to 3 Ru of the surface; its own record has a doubt; its sort is unchecked against measurements", "r²SCAN": 285.25, "RPBE": 285.26, "PBEsol": 285.46}, {"member": "bare Rh(111)", "note": "1s of C in CCTBA, bonded to H, C and Co, and to 2 Rh of the surface; its own record has a doubt; its sort is unchecked against measurements", "r²SCAN": 283.98, "RPBE": 284.06, "PBEsol": 284.21}, {"member": "bare Ir(111)", "note": "1s of C in CCTBA, bonded to O and Co, and to Ir of the surface; its own record has a doubt; its sort is unchecked against measurements", "r²SCAN": 285.63, "RPBE": 285.55, "PBEsol": 285.76}]}, {"quantity": "shift from free CCTBA's C bonded to H, C and 2 Co, in eV", "methods_and_checks": ["Plane-wave PAW DFT in VASP 6.6.1, as the difference of total energies with and without a core hole, corrected on a surface for the hole's periodic images. Each functional takes the same structure, which r²SCAN+rVV10 in our DFT code relaxed, mostly from a learned potential's proposal. Each element's binding energies are tied to one measured line, so the functionals' agreement on their size shows little, and it's their changes between members that test them. The runs have a frozen core, and on our test molecules r²SCAN's 2p shifts of Al, Si, P and S were on average 6 to 7% larger than all-electron PySCF's, by up to 0.6 eV, and some metals' were off by as large a share or more. A small shift whose initial- and final-state parts nearly cancel can be off by a larger one. A member with unlike atoms of an element gives the sort that its note names. Unless the quantity names an element, that atom can be of another element from one member to the next, as the one that binds comes first. Outside metals each face has its own zero, its vacuum level, so a change of binding energy between faces includes that of their potentials, and spectra wouldn't show it as it stands. Members can differ in their site and coverage, and their own records have the known errors."], "members": [{"member": "bare Cu(111)", "note": "1s of C in CCTBA, bonded to H, C and Co, and to 3 Cu of the surface; counted from free CCTBA's C bonded to H, C and 2 Co; its own record has a doubt; its sort is unchecked against measurements", "r²SCAN": -2.0, "RPBE": -2.04, "PBEsol": -1.83}, {"member": "bare Mo(110)", "note": "1s of C in CCTBA, bonded to H, C and 2 Co, and to 3 Mo of the surface; counted from free CCTBA's C bonded to H, C and 2 Co; its own record has a doubt; its sort is unchecked against measurements", "r²SCAN": -1.26, "RPBE": -1.28, "PBEsol": -1.1}, {"member": "bare Ru(0001)", "note": "1s of C in CCTBA, bonded to H and C, and to 3 Ru of the surface; counted from free CCTBA's C bonded to H, C and 2 Co; its own record has a doubt; its sort is unchecked against measurements", "r²SCAN": -1.16, "RPBE": -1.15, "PBEsol": -0.98}, {"member": "bare Rh(111)", "note": "1s of C in CCTBA, bonded to H, C and Co, and to 2 Rh of the surface; counted from free CCTBA's C bonded to H, C and 2 Co; its own record has a doubt; its sort is unchecked against measurements", "r²SCAN": -1.07, "RPBE": -1.07, "PBEsol": -0.87}, {"member": "bare Ir(111)", "note": "1s of C in CCTBA, bonded to H, C and Co, and to Ir of the surface; counted from free CCTBA's C bonded to H, C and 2 Co; its own record has a doubt; its sort is unchecked against measurements", "r²SCAN": -1.22, "RPBE": -1.25, "PBEsol": -1.08}], "agreement": {"margin": 0.1, "all methods": {"on_each_member's_sign": {"agree": 5, "disagree": 0}, "on_each_pair's_order": {"agree": 6, "disagree": 0, "too_close_to_tell": 4}}, "RPBE against r²SCAN": {"on_each_member's_sign": {"agree": 5, "disagree": 0}, "on_each_pair's_order": {"agree": 6, "disagree": 0, "too_close_to_tell": 4}, "mean_difference": -0.016, "mean_absolute_difference_as_percent_of_the_mean_size": 1.5, "mean_absolute_difference_in_changes_between_members_as_percent_of_their_mean_size": 6.6}, "PBEsol against r²SCAN": {"on_each_member's_sign": {"agree": 5, "disagree": 0}, "on_each_pair's_order": {"agree": 6, "disagree": 0, "too_close_to_tell": 4}, "mean_difference": 0.17, "mean_absolute_difference_as_percent_of_the_mean_size": 12.7, "mean_absolute_difference_in_changes_between_members_as_percent_of_their_mean_size": 7.1}}}, {"quantity": "O 1s binding energy from the Fermi level, in eV", "methods_and_checks": ["Plane-wave PAW DFT in VASP 6.6.1, as the difference of total energies with and without a core hole, corrected on a surface for the hole's periodic images. Each functional takes the same structure, which r²SCAN+rVV10 in our DFT code relaxed, mostly from a learned potential's proposal. Each element's binding energies are tied to one measured line, so the functionals' agreement on their size shows little, and it's their changes between members that test them. The runs have a frozen core, and on our test molecules r²SCAN's 2p shifts of Al, Si, P and S were on average 6 to 7% larger than all-electron PySCF's, by up to 0.6 eV, and some metals' were off by as large a share or more. A small shift whose initial- and final-state parts nearly cancel can be off by a larger one. A member with unlike atoms of an element gives the sort that its note names. Unless the quantity names an element, that atom can be of another element from one member to the next, as the one that binds comes first. Outside metals each face has its own zero, its vacuum level, so a change of binding energy between faces includes that of their potentials, and spectra wouldn't show it as it stands. Members can differ in their site and coverage, and their own records have the known errors."], "members": [{"member": "bare Cu(111)", "note": "1s of O in CCTBA, bonded to C; its own record has a doubt; its sort is unchecked against measurements", "r²SCAN": 531.62, "RPBE": 531.59, "PBEsol": 531.68}, {"member": "bare Mo(110)", "note": "1s of O in CCTBA, bonded to C, and to 2 Mo of the surface; its own record has a doubt; its sort is unchecked against measurements", "r²SCAN": 531.26, "RPBE": 531.3, "PBEsol": 531.48}, {"member": "bare Ru(0001)", "note": "1s of O in CCTBA, bonded to C, and to Ru of the surface; its own record has a doubt; its sort is unchecked against measurements", "r²SCAN": 530.73, "RPBE": 530.75, "PBEsol": 530.9}, {"member": "bare Rh(111)", "note": "1s of O in CCTBA, bonded to C; the mean of 4 at 530.92 and 2 at 532.14 in r²SCAN; its own record has a doubt; its sort is unchecked against measurements", "r²SCAN": 531.33, "RPBE": 531.29, "PBEsol": 531.38}, {"member": "bare Ir(111)", "note": "1s of O in CCTBA, bonded to C; the mean of 4 at 530.94 and 2 at 532.32 in r²SCAN; its own record has a doubt; its sort is unchecked against measurements", "r²SCAN": 531.4, "RPBE": 531.37, "PBEsol": 531.46}], "agreement": {"margin": 0.1, "all methods": {"on_each_member's_sign": {"agree": 5, "disagree": 0}, "on_each_pair's_order": {"agree": 7, "disagree": 0, "too_close_to_tell": 3}}, "RPBE against r²SCAN": {"on_each_member's_sign": {"agree": 5, "disagree": 0}, "on_each_pair's_order": {"agree": 7, "disagree": 0, "too_close_to_tell": 3}, "mean_difference": -0.008, "mean_absolute_difference_as_percent_of_the_mean_size": 0.0, "mean_absolute_difference_in_changes_between_members_as_percent_of_their_mean_size": 10.9}, "PBEsol against r²SCAN": {"on_each_member's_sign": {"agree": 5, "disagree": 0}, "on_each_pair's_order": {"agree": 7, "disagree": 0, "too_close_to_tell": 3}, "mean_difference": 0.112, "mean_absolute_difference_as_percent_of_the_mean_size": 0.0, "mean_absolute_difference_in_changes_between_members_as_percent_of_their_mean_size": 23.4}}}, {"quantity": "shift from free CCTBA's O bonded to C, in eV", "methods_and_checks": ["Plane-wave PAW DFT in VASP 6.6.1, as the difference of total energies with and without a core hole, corrected on a surface for the hole's periodic images. Each functional takes the same structure, which r²SCAN+rVV10 in our DFT code relaxed, mostly from a learned potential's proposal. Each element's binding energies are tied to one measured line, so the functionals' agreement on their size shows little, and it's their changes between members that test them. The runs have a frozen core, and on our test molecules r²SCAN's 2p shifts of Al, Si, P and S were on average 6 to 7% larger than all-electron PySCF's, by up to 0.6 eV, and some metals' were off by as large a share or more. A small shift whose initial- and final-state parts nearly cancel can be off by a larger one. A member with unlike atoms of an element gives the sort that its note names. Unless the quantity names an element, that atom can be of another element from one member to the next, as the one that binds comes first. Outside metals each face has its own zero, its vacuum level, so a change of binding energy between faces includes that of their potentials, and spectra wouldn't show it as it stands. Members can differ in their site and coverage, and their own records have the known errors."], "members": [{"member": "bare Cu(111)", "note": "1s of O in CCTBA, bonded to C; counted from free CCTBA's O bonded to C; its own record has a doubt; its sort is unchecked against measurements", "r²SCAN": -3.05, "RPBE": -3.12, "PBEsol": -2.94}, {"member": "bare Mo(110)", "note": "1s of O in CCTBA, bonded to C, and to 2 Mo of the surface; counted from free CCTBA's O bonded to C; its own record has a doubt; its sort is unchecked against measurements", "r²SCAN": -3.63, "RPBE": -3.57, "PBEsol": -3.32}, {"member": "bare Ru(0001)", "note": "1s of O in CCTBA, bonded to C, and to Ru of the surface; counted from free CCTBA's O bonded to C; its own record has a doubt; its sort is unchecked against measurements", "r²SCAN": -3.74, "RPBE": -3.69, "PBEsol": -3.47}, {"member": "bare Rh(111)", "note": "1s of O in CCTBA, bonded to C; the mean of 4 at -3.46 and 2 at -2.25 in r²SCAN; counted from free CCTBA's O bonded to C; its own record has a doubt; its sort is unchecked against measurements", "r²SCAN": -3.06, "RPBE": -3.06, "PBEsol": -2.88}, {"member": "bare Ir(111)", "note": "1s of O in CCTBA, bonded to C; the mean of 4 at -3.02 and 2 at -1.63 in r²SCAN; counted from free CCTBA's O bonded to C; its own record has a doubt; its sort is unchecked against measurements", "r²SCAN": -2.56, "RPBE": -2.59, "PBEsol": -2.44}], "agreement": {"margin": 0.1, "all methods": {"on_each_member's_sign": {"agree": 5, "disagree": 0}, "on_each_pair's_order": {"agree": 9, "disagree": 0, "too_close_to_tell": 1}}, "RPBE against r²SCAN": {"on_each_member's_sign": {"agree": 5, "disagree": 0}, "on_each_pair's_order": {"agree": 9, "disagree": 0, "too_close_to_tell": 1}, "mean_difference": 0.002, "mean_absolute_difference_as_percent_of_the_mean_size": 1.3, "mean_absolute_difference_in_changes_between_members_as_percent_of_their_mean_size": 11.6}, "PBEsol against r²SCAN": {"on_each_member's_sign": {"agree": 5, "disagree": 0}, "on_each_pair's_order": {"agree": 9, "disagree": 0, "too_close_to_tell": 1}, "mean_difference": 0.198, "mean_absolute_difference_as_percent_of_the_mean_size": 6.2, "mean_absolute_difference_in_changes_between_members_as_percent_of_their_mean_size": 18.7}}}, {"quantity": "shift from free CCTBA's C bonded to O and Co, in eV", "methods_and_checks": ["Plane-wave PAW DFT in VASP 6.6.1, as the difference of total energies with and without a core hole, corrected on a surface for the hole's periodic images. Each functional takes the same structure, which r²SCAN+rVV10 in our DFT code relaxed, mostly from a learned potential's proposal. Each element's binding energies are tied to one measured line, so the functionals' agreement on their size shows little, and it's their changes between members that test them. The runs have a frozen core, and on our test molecules r²SCAN's 2p shifts of Al, Si, P and S were on average 6 to 7% larger than all-electron PySCF's, by up to 0.6 eV, and some metals' were off by as large a share or more. A small shift whose initial- and final-state parts nearly cancel can be off by a larger one. A member with unlike atoms of an element gives the sort that its note names. Unless the quantity names an element, that atom can be of another element from one member to the next, as the one that binds comes first. Outside metals each face has its own zero, its vacuum level, so a change of binding energy between faces includes that of their potentials, and spectra wouldn't show it as it stands. Members can differ in their site and coverage, and their own records have the known errors."], "members": [{"member": "bare Cu(111)", "note": "1s of C in CCTBA, bonded to O and Co, and to Cu of the surface; counted from free CCTBA's C bonded to O and Co (the mean of 6 such atoms, at 293.23 eV in r²SCAN, which lie from 293.15 to 293.38); its own record has a doubt; its sort is unchecked against measurements", "r²SCAN": -2.48, "RPBE": -2.48, "PBEsol": -2.31}, {"member": "bare Mo(110)", "note": "1s of C in CCTBA, bonded to O and Co, and to 3 Mo of the surface; counted from free CCTBA's C bonded to O and Co (the mean of 6 such atoms, at 293.23 eV in r²SCAN, which lie from 293.15 to 293.38); its own record has a doubt; its sort is unchecked against measurements", "r²SCAN": -3.98, "RPBE": -3.79, "PBEsol": -3.62}, {"member": "bare Ru(0001)", "note": "1s of C in CCTBA, bonded to O and Co, and to 3 Ru of the surface; counted from free CCTBA's C bonded to O and Co (the mean of 6 such atoms, at 293.23 eV in r²SCAN, which lie from 293.15 to 293.38); its own record has a doubt; its sort is unchecked against measurements", "r²SCAN": -2.94, "RPBE": -2.77, "PBEsol": -2.61}, {"member": "bare Rh(111)", "note": "1s of C in CCTBA, bonded to O and Co, and to Rh of the surface; counted from free CCTBA's C bonded to O and Co (the mean of 6 such atoms, at 293.23 eV in r²SCAN, which lie from 293.15 to 293.38); its own record has a doubt; its sort is unchecked against measurements", "r²SCAN": -2.66, "RPBE": -2.57, "PBEsol": -2.4}, {"member": "bare Ir(111)", "note": "1s of C in CCTBA, bonded to O and Co, and to Ir of the surface; counted from free CCTBA's C bonded to O and Co (the mean of 6 such atoms, at 293.23 eV in r²SCAN, which lie from 293.15 to 293.38); its own record has a doubt; its sort is unchecked against measurements", "r²SCAN": -2.04, "RPBE": -1.99, "PBEsol": -1.84}], "agreement": {"margin": 0.1, "all methods": {"on_each_member's_sign": {"agree": 5, "disagree": 0}, "on_each_pair's_order": {"agree": 9, "disagree": 0, "too_close_to_tell": 1}}, "RPBE against r²SCAN": {"on_each_member's_sign": {"agree": 5, "disagree": 0}, "on_each_pair's_order": {"agree": 9, "disagree": 0, "too_close_to_tell": 1}, "mean_difference": 0.1, "mean_absolute_difference_as_percent_of_the_mean_size": 3.5, "mean_absolute_difference_in_changes_between_members_as_percent_of_their_mean_size": 11.5}, "PBEsol against r²SCAN": {"on_each_member's_sign": {"agree": 5, "disagree": 0}, "on_each_pair's_order": {"agree": 9, "disagree": 0, "too_close_to_tell": 1}, "mean_difference": 0.264, "mean_absolute_difference_as_percent_of_the_mean_size": 9.4, "mean_absolute_difference_in_changes_between_members_as_percent_of_their_mean_size": 11.8}}}, {"quantity": "shift from free CCTBA's C bonded to 2 C and 2 Co, in eV", "methods_and_checks": ["Plane-wave PAW DFT in VASP 6.6.1, as the difference of total energies with and without a core hole, corrected on a surface for the hole's periodic images. Each functional takes the same structure, which r²SCAN+rVV10 in our DFT code relaxed, mostly from a learned potential's proposal. Each element's binding energies are tied to one measured line, so the functionals' agreement on their size shows little, and it's their changes between members that test them. The runs have a frozen core, and on our test molecules r²SCAN's 2p shifts of Al, Si, P and S were on average 6 to 7% larger than all-electron PySCF's, by up to 0.6 eV, and some metals' were off by as large a share or more. A small shift whose initial- and final-state parts nearly cancel can be off by a larger one. A member with unlike atoms of an element gives the sort that its note names. Unless the quantity names an element, that atom can be of another element from one member to the next, as the one that binds comes first. Outside metals each face has its own zero, its vacuum level, so a change of binding energy between faces includes that of their potentials, and spectra wouldn't show it as it stands. Members can differ in their site and coverage, and their own records have the known errors."], "members": [{"member": "bare Cu(111)", "note": "1s of C in CCTBA, bonded to 2 C and Co, and to Cu of the surface; counted from free CCTBA's C bonded to 2 C and 2 Co; its own record has a doubt; its sort is unchecked against measurements", "r²SCAN": -2.21, "RPBE": -2.29, "PBEsol": -2.1}, {"member": "bare Mo(110)", "note": "1s of C in CCTBA, bonded to 2 C and Co, and to Mo of the surface; counted from free CCTBA's C bonded to 2 C and 2 Co; its own record has a doubt; its sort is unchecked against measurements", "r²SCAN": -2.31, "RPBE": -2.33, "PBEsol": -2.17}, {"member": "bare Ru(0001)", "note": "1s of C in CCTBA, bonded to 2 C and 2 Co; counted from free CCTBA's C bonded to 2 C and 2 Co; its own record has a doubt; its sort is unchecked against measurements", "r²SCAN": -2.06, "RPBE": -2.03, "PBEsol": -1.85}, {"member": "bare Rh(111)", "note": "1s of C in CCTBA, bonded to 2 C, and to 2 Rh of the surface; counted from free CCTBA's C bonded to 2 C and 2 Co; its own record has a doubt; its sort is unchecked against measurements", "r²SCAN": -1.56, "RPBE": -1.57, "PBEsol": -1.39}, {"member": "bare Ir(111)", "note": "1s of C in CCTBA, bonded to 2 C and Co, and to Ir of the surface; counted from free CCTBA's C bonded to 2 C and 2 Co; its own record has a doubt; its sort is unchecked against measurements", "r²SCAN": -1.14, "RPBE": -1.16, "PBEsol": -1.01}], "agreement": {"margin": 0.1, "all methods": {"on_each_member's_sign": {"agree": 5, "disagree": 0}, "on_each_pair's_order": {"agree": 9, "disagree": 0, "too_close_to_tell": 1}}, "RPBE against r²SCAN": {"on_each_member's_sign": {"agree": 5, "disagree": 0}, "on_each_pair's_order": {"agree": 9, "disagree": 0, "too_close_to_tell": 1}, "mean_difference": -0.02, "mean_absolute_difference_as_percent_of_the_mean_size": 1.7, "mean_absolute_difference_in_changes_between_members_as_percent_of_their_mean_size": 7.7}, "PBEsol against r²SCAN": {"on_each_member's_sign": {"agree": 5, "disagree": 0}, "on_each_pair's_order": {"agree": 9, "disagree": 0, "too_close_to_tell": 1}, "mean_difference": 0.152, "mean_absolute_difference_as_percent_of_the_mean_size": 8.2, "mean_absolute_difference_in_changes_between_members_as_percent_of_their_mean_size": 8.0}}}, {"quantity": "shift from free CCTBA's C bonded to 3 H and C, in eV", "methods_and_checks": ["Plane-wave PAW DFT in VASP 6.6.1, as the difference of total energies with and without a core hole, corrected on a surface for the hole's periodic images. Each functional takes the same structure, which r²SCAN+rVV10 in our DFT code relaxed, mostly from a learned potential's proposal. Each element's binding energies are tied to one measured line, so the functionals' agreement on their size shows little, and it's their changes between members that test them. The runs have a frozen core, and on our test molecules r²SCAN's 2p shifts of Al, Si, P and S were on average 6 to 7% larger than all-electron PySCF's, by up to 0.6 eV, and some metals' were off by as large a share or more. A small shift whose initial- and final-state parts nearly cancel can be off by a larger one. A member with unlike atoms of an element gives the sort that its note names. Unless the quantity names an element, that atom can be of another element from one member to the next, as the one that binds comes first. Outside metals each face has its own zero, its vacuum level, so a change of binding energy between faces includes that of their potentials, and spectra wouldn't show it as it stands. Members can differ in their site and coverage, and their own records have the known errors."], "members": [{"member": "bare Cu(111)", "note": "1s of C in CCTBA, bonded to 3 H and C; the mean of 2 at -1.64 and 1 at -1.71 in r²SCAN; counted from free CCTBA's C bonded to 3 H and C; its own record has a doubt; its sort is unchecked against measurements", "r²SCAN": -1.66, "RPBE": -1.78, "PBEsol": -1.64}, {"member": "bare Ru(0001)", "note": "1s of C in CCTBA, bonded to 3 H and C; counted from free CCTBA's C bonded to 3 H and C; its own record has a doubt; its sort is unchecked against measurements", "r²SCAN": -1.5, "RPBE": -1.52, "PBEsol": -1.4}, {"member": "bare Rh(111)", "note": "1s of C in CCTBA, bonded to 3 H and C; counted from free CCTBA's C bonded to 3 H and C; its own record has a doubt; its sort is unchecked against measurements", "r²SCAN": -1.3, "RPBE": -1.32, "PBEsol": -1.18}, {"member": "bare Ir(111)", "note": "1s of C in CCTBA, bonded to 3 H and C; counted from free CCTBA's C bonded to 3 H and C; its own record has a doubt; its sort is unchecked against measurements", "r²SCAN": -1.48, "RPBE": -1.56, "PBEsol": -1.43}], "agreement": {"margin": 0.1, "all methods": {"on_each_member's_sign": {"agree": 4, "disagree": 0}, "on_each_pair's_order": {"agree": 5, "disagree": 0, "too_close_to_tell": 1}}, "RPBE against r²SCAN": {"on_each_member's_sign": {"agree": 4, "disagree": 0}, "on_each_pair's_order": {"agree": 5, "disagree": 0, "too_close_to_tell": 1}, "mean_difference": -0.06, "mean_absolute_difference_as_percent_of_the_mean_size": 4.0, "mean_absolute_difference_in_changes_between_members_as_percent_of_their_mean_size": 32.7}, "PBEsol against r²SCAN": {"on_each_member's_sign": {"agree": 4, "disagree": 0}, "on_each_pair's_order": {"agree": 5, "disagree": 0, "too_close_to_tell": 1}, "mean_difference": 0.0725, "mean_absolute_difference_as_percent_of_the_mean_size": 4.9, "mean_absolute_difference_in_changes_between_members_as_percent_of_their_mean_size": 31.8}}}, {"quantity": "shift from the substrate's own line, of a surface atom that the species has changed, in eV", "methods_and_checks": ["Plane-wave PAW DFT in VASP 6.6.1, as the difference of total energies with and without a core hole, corrected on a surface for the hole's periodic images. Each functional takes the same structure, which r²SCAN+rVV10 in our DFT code relaxed, mostly from a learned potential's proposal. Each element's binding energies are tied to one measured line, so the functionals' agreement on their size shows little, and it's their changes between members that test them. The runs have a frozen core, and on our test molecules r²SCAN's 2p shifts of Al, Si, P and S were on average 6 to 7% larger than all-electron PySCF's, by up to 0.6 eV, and some metals' were off by as large a share or more. A small shift whose initial- and final-state parts nearly cancel can be off by a larger one. A member with unlike atoms of an element gives the sort that its note names. Unless the quantity names an element, that atom can be of another element from one member to the next, as the one that binds comes first. Outside metals each face has its own zero, its vacuum level, so a change of binding energy between faces includes that of their potentials, and spectra wouldn't show it as it stands. Members can differ in their site and coverage, and their own records have the known errors."], "members": [{"member": "bare Cu(111)", "note": "2p3/2 of surface Cu bonded to 9 Cu, and to C and Co of the species; its own record has a doubt; its sort is unchecked against measurements", "r²SCAN": 0.14, "RPBE": 0.13, "PBEsol": 0.13}, {"member": "bare Mo(110)", "note": "3d5/2 of surface Mo bonded to 10 Mo, and to 3 C and Co of the species; its own record has a doubt; its sort is unchecked against measurements", "r²SCAN": 0.06, "RPBE": 0.03, "PBEsol": 0.02}, {"member": "bare Ru(0001)", "note": "3d5/2 of surface Ru bonded to 9 Ru, and to 2 C and Co of the species; its own record has a doubt; its sort is unchecked against measurements", "r²SCAN": -0.16, "RPBE": -0.13, "PBEsol": -0.14}, {"member": "bare Rh(111)", "note": "3d5/2 of surface Rh bonded to 9 Rh, and to C of the species; its own record has a doubt; its sort is unchecked against measurements", "r²SCAN": 0.02, "RPBE": 0.0, "PBEsol": -0.02}, {"member": "bare Ir(111)", "note": "4f7/2 of surface Ir bonded to 9 Ir, and to C and Co of the species; its own record has a doubt; its sort is unchecked against measurements", "r²SCAN": -0.11, "RPBE": -0.12, "PBEsol": -0.12}], "agreement": {"margin": 0.1, "all methods": {"on_each_member's_sign": {"agree": 3, "disagree": 0, "too_close_to_tell": 2}, "on_each_pair's_order": {"agree": 6, "disagree": 0, "too_close_to_tell": 4}}, "RPBE against r²SCAN": {"on_each_member's_sign": {"agree": 3, "disagree": 0, "too_close_to_tell": 2}, "on_each_pair's_order": {"agree": 7, "disagree": 0, "too_close_to_tell": 3}, "mean_difference": -0.008, "mean_absolute_difference_as_percent_of_the_mean_size": null, "mean_absolute_difference_in_changes_between_members_as_percent_of_their_mean_size": 16.9}, "PBEsol against r²SCAN": {"on_each_member's_sign": {"agree": 3, "disagree": 0, "too_close_to_tell": 2}, "on_each_pair's_order": {"agree": 6, "disagree": 0, "too_close_to_tell": 4}, "mean_difference": -0.016, "mean_absolute_difference_as_percent_of_the_mean_size": null, "mean_absolute_difference_in_changes_between_members_as_percent_of_their_mean_size": 19.5}}}]}